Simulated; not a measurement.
{"formula": "Tl2Pu2Br7", "space_group": "Cmmm", "property": "orbital make-up of the electronic states", "method": {"name": "r²SCAN+U (U = 1 eV on Pu), with Löwdin's projections of the states", "program": "dft", "known_error": "We haven't tested it with a U on an f shell, and without a U another choice of orbitals often changes a share by 10 to 60% of itself, and typically moves a centre by 0.1 eV, or by 0.3 for an early metal's d and 0.7 for a metal's p."}, "notes": ["The DFT code projects the states on free atoms' orbitals, made orthogonal by Löwdin's method, and our own script averages over energy, so counts and shares are approximate.", "A shell's centre is the mean energy of the middle 80% of its filled states, over all its element's atoms, and its marks are the means around their 10% and 90% points. Its count includes its share of the bonds, so a formally empty shell has one too.", "Energies are from the Fermi level, and states are counted down to −12 eV, or −17 for Tl 6s, Tl 6p, Pu 6d and Br 4p. A shell may have gaps between its marks, so its centre is a mean and needn't be a level. Weight in a distant band can pull a mark far out, and the centre too.", "The U lowers the filled states of the shell that it acts on and raises the empty ones, so these figures depend on its size.", "In reality the 5f states of Pu are much changed by spin–orbit coupling and by correlation, which are left out, so their figures are only a rough guide.", "Densities of states are of both spins, and are converged to about 5%, except beside narrow peaks and in dips. Those at the Fermi level are averaged over about 0.1 eV, so beside a steep edge they take in its tail.", "The rest of the states lies in shells that aren't named, such as most elements' outer s, or in no orbital, as between the atoms. Most metals' empty p shells aren't projected on, so their neighbours' counts and shares take in part of that weight.", "The d shell of Pu is wide enough to take in part of the neighbours' states, so its weight in the filled states and at the Fermi level can be too high.", "These states are calculated without spin–orbit coupling, which would split Br 4p and Tl 6p.", "The remaining notes are on the crystal's structure and ground state.", "The ground state's moments on plutonium are the spins alone, without the orbital moments that spin–orbit coupling brings. The real moments on plutonium, and their order, may be quite different, and in many such metals they vanish.", "r²SCAN+U can choose the wrong magnetic order, or give one to a crystal that really has none."], "caution": "The crystal's structure or ground state is in some doubt; see the notes after the results.", "structure": {"cell": {"a": 9.315, "b": 11.177, "c": 7.578}, "sites": [["Tl", "4g", 0.2734, 0, 0], ["Pu", "4j", 0, 0.2229, 0.5], ["Br", "2c", 0.5, 0, 0.5], ["Br", "4k", 0, 0, 0.263], ["Br", "8m", 0.25, 0.25, 0.2515]], "relaxed_in": "r²SCAN+U (U = 1 eV on Pu)", "starting_structure": "a calculated one from the Alexandria database"}, "values": {"filled_shells": {"Tl 6s": {"electrons_per_atom": 1.9, "centre_eV": -6.2, "lower_mark_eV": -7.2, "upper_mark_eV": -3.4}, "Tl 6p": {"electrons_per_atom": 0.7, "centre_eV": null, "lower_mark_eV": null, "upper_mark_eV": -3.5}, "Pu 6d": {"electrons_per_atom": 1.5, "centre_eV": null, "lower_mark_eV": null, "upper_mark_eV": -3.8}, "Pu 5f": {"electrons_per_atom": 5.6, "centre_eV": -1.38, "lower_mark_eV": -2.3, "upper_mark_eV": -0.6}, "Br 4p": {"electrons_per_atom": 5.3, "centre_eV": -4.3, "lower_mark_eV": -5.5, "upper_mark_eV": -3.3}}, "states_at_the_fermi_level_per_eV_per_atom": 0.77, "mean_states_per_eV_per_atom_in_ranges_from_the_fermi_level": {"−1.5 to 0 eV": 0.33, "−0.3 to 0 eV": 0.31, "0 to 0.3 eV": 0.29, "0 to 1.5 eV": 0.3}, "shares_at_the_fermi_level_percent": {"Pu 5f": 96, "Br 4p": 3, "Pu 6d": 1, "the rest": 1}, "states_at_the_fermi_level_per_eV_per_atom_of_its_element": {"Tl 6s": 0.001, "Tl 6p": 0.005, "Pu 6d": 0.046, "Pu 5f": 4.03, "Br 4p": 0.031}}, "ground_state": {"method": "r²SCAN+U", "program": "dft", "energy_above_hull_meV_per_atom": 27, "magnetic_order": "ferromagnetic", "kind_of_order_is_decided_in_this_method": false}, "notes_on_the_results": {"notes": ["Part of Tl 6p lies far down, among the s bands, which pull its lower mark down to −16.5 eV, and can pull its centre too, which comes out at −6.10 eV, so neither is given as a value.", "Part of Pu 6d lies far down, among the s bands, which pull its lower mark down to −16.5 eV, and can pull its centre too, which comes out at −6.91 eV, so neither is given as a value.", "Within 1.5 eV of the Fermi level the density of states, per eV and atom and averaged over about 0.1 eV, is highest (1.50) at −1.00 eV. It stays above half of that from −1.13 to −0.93 eV. Unaveraged, it is under 0.002, as in a gap or a very light band, from about −0.88 to −0.12 eV.", "The remaining notes are on the crystal's structure and ground state.", "The magnetic order is undecided, since the lowest states are too close to rank with confidence.", "The electrons with a U may settle in several states, and this is the lowest that a search found in this cell.", "The crystal comes out as a metal with its U, which suits insulators: a U favours moments, and an order of charges or orbitals that would open a gap can be missed."]}, "run_times": {"this_property": ["r²SCAN+U single point with density of states (11 atoms, 5×5×5 k-mesh, 9×9×9 k-mesh for the density of states, spin-polarised): 90 s on 16 vCPUs (Intel Xeon)."]}}